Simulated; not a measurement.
{"formula": "Ba3GeO5", "space_group": "P4/ncc", "property": "effective masses", "method": {"name": "r²SCAN without spin–orbit coupling or phonons, as the bare bands' conductivity masses, averaged over each edge's carriers at 300 K", "program": "The DFT code and BoltzTraP2 26.3.1", "known_error": "In our tests against HSE06 with spin–orbit coupling, r²SCAN's mean masses were 8% off for the electrons of 12 semiconductors and 13% off for the holes of nine, which were mostly too light."}, "notes": ["A carrier's mass is the harmonic mean over directions.", "The distance to the next band is the least at one k-point, among the states within 0.1 eV of the edge.", "Values are capped at 50 mₑ. A heavier mass is only rough, and the interpolation's noise can make it far too light.", "The remaining notes are on the crystal's structure and ground state.", "The gap in r²SCAN is typically 20 to 30% too narrow, by our tests."], "structure": {"origin_choice": 2, "cell": {"a": 7.339, "c": 11.675}, "sites": [["Ba", "4c", 0.25, 0.25, -0.0009], ["Ba", "8f", 0.066, 0.934, 0.25], ["Ge", "4b", 0.75, 0.25, 0], ["O", "4c", 0.25, 0.25, 0.2752], ["O", "16g", 0.0985, 0.6356, 0.4074]], "relaxed_in": "r²SCAN", "starting_structure": "a calculated one from the Materials Project"}, "values": {"electron_mass_mₑ": 0.46, "electron_masses_by_direction_mₑ": {"in the ab plane": 0.48, "along c": 0.41}, "electron_density_of_states_mass_mₑ": 0.44, "effective_density_of_conduction_states_at_300_K_per_cm3": 7.4e+18, "conduction_bottom_at": "Γ", "distance_to_the_next_conduction_band_eV": 0.15, "hole_mass_mₑ": 1.5, "hole_masses_by_direction_mₑ": {"in the ab plane": 1.0, "along c": "over 50"}, "hole_density_of_states_mass_mₑ": 9.2, "effective_density_of_valence_states_at_300_K_per_cm3": 7e+20, "valence_top_at": "Γ", "distance_to_the_next_valence_band_eV": 0.0}, "ground_state": {"method": "r²SCAN", "program": "dft", "energy_above_hull_meV_per_atom": 0, "magnetic_order": "none"}, "notes_on_the_results": {"notes": ["Holes, whose edge lies at Γ: 1.01 mₑ in the ab plane and over 190 along c, with a harmonic mean of 1.51. Their density-of-states mass, with all bands and valleys, is 9.23 mₑ. Four bands meet at the edge."]}, "run_times": {"this_property": ["r²SCAN single point with band energies, 6 runs (36 atoms, 18 k-points): from 16 s (bands at 18 k-points) to 2.3 min (bands at 320 k-points) on 16 vCPUs (AMD EPYC), summing to 6.5 min.", "r²SCAN single point with band energies (36 atoms, 18 k-points, bands at 1 k-point): 14 s on 4 vCPUs (AMD EPYC).", "BoltzTraP2, band interpolation and Boltzmann transport (36 atoms, 8 bands, 558 irreducible k-points): 7 s on 4 vCPUs (Intel Xeon).", "Together these used 1.7 vCPU-hours."]}}